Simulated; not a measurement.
{"subject": "Segregation of In to the coincidence interface of Ru(0001) with bcc Ta(110)", "series": ["Guests at the coincidence interface of Ru(0001) with bcc Ta(110), in which the guest changes", "In at the interfaces of Ru (hcp), in which the other material or the faces that meet changes"], "method": "Plane-wave PAW r²SCAN, at a cutoff of 450 eV, with no spin–orbit coupling, zero-point energy or entropy. The periodic cell has 124 sites and one guest for every 0.76 nm² of the interface, 8.1 Å from its images. Its size is fixed, and its second interface, whose atoms are held, is 15.1 Å away across the Ru. The learned potential PET-MAD proposed forms at the interface from 27 starts. r²SCAN relaxed 7 of those forms, mostly the likeliest to be lowest. The perfect crystal, in a cell of 96 sites, was searched likewise. The starts had the guest both on sites and in holes, and an atom that it replaces goes to the perfect crystal. A guest beside a vacancy wasn't tried, and a large one may lie lower there. Nor was it tried on the sites of the Ta or inside that, where it may lie lower. Relaxations ran to 0.015 eV/Å, looser than the program's default, on 5 k-points with a Gaussian smearing of 0.25 eV. Each energy is a single point on 31 k-points, at a smearing of 0.15 eV, with a search for lower electronic states, extrapolated to no smearing. In those the program solves a few k-points and interpolates to the rest, which isn't its default, and the search's trials take a coarser mesh. The other cells' meshes are about as dense. The other methods are such single points on r²SCAN's lowest structures, scaled to their own volume of Ru: PBEsol (360 eV, lengths × 0.9954) and RPBE (360 eV, lengths × 1.0116). Neighbours are an element's atoms up to 1.25 times as far as its nearest. A segregation energy is a form's energy less that of the guest's lowest form in the perfect crystal, so a negative one means that the interface binds it. Whether the guest would dissolve or precipitate isn't tested.", "known_errors": "In our tests on 6 cases at interfaces, twice the area moved the lowest segregation energy by 0.04 eV on average (8% of the mean size, and at most 0.11 eV), and the change in the work of separation by 0.07 eV on average (8% of the mean size, and at most 0.18 eV). Harder searches on other potentials found a form over 0.05 eV lower, in the bulk or at the interface, in none of 20 random cases, and on the faces in 4 of 20. None of those tests had a compound wire or SiO2. ", "lab_check": "Too few measurements could be compared to pass or fail our segregation energies at interfaces. Against the only one, a loosely measured enthalpy at Al's interface with Al₂O₃, r²SCAN bound the guest too weakly, by 57% of the measured size.", "clean_interface": {"method": "r²SCAN", "surface_cells_of_wire_and_partner": [6, 5], "angle_between_their_shortest_lattice_vectors_deg": 19.5, "wire_strain_percent": 0, "partner_principal_strains_percent": [0.2, -1.8], "wire_thickness_A": 15.1, "partner_thickness_A": 9.4, "wire_atoms_in_a_full_layer": 12, "wire_atoms_added_at_the_interface": 0, "wires_outer_layers": [{"atoms": 12, "spacing_from_the_partners_first_layer_A": 2.3}], "pairs_across_the_interface": {"Ru-Ta": {"shortest_A": 2.49, "within_3.79_A": {"pairs_per_nm2": 57.9, "mean_A": 3.06}}}, "work_of_separation_J_m2": 5.22, "work_of_parting_one_layer_within_the_wire_J_m2": 4.83, "found_by": "learned potentials' searches over translations and the number of the wire's atoms, with the lowest forms relaxed in r²SCAN. The orientation and termination were chosen, and the interface was kept sharp."}, "in_the_perfect_crystal": [{"form": "in place of Ru", "r²SCAN": {"site_without_the_guest": {"neighbours": "12 Ru at a mean 2.67 Å", "Voronoi_volume_A3": 13.5}, "guest_to_neighbours_A": {"Ru": [2.72, 2.72, 2.72, 2.72, 2.72, 2.72, 2.76, 2.76, 2.76, 2.76, 2.76, 2.77]}, "guest_Voronoi_volume_A3": 14.6, "largest_move_of_the_host_A": 0.08, "guest_Bader_charge_e": 0.59}}], "at_the_interface": [{"form": "in place of Ru, 1.1 Å from the plane", "such_places_per_nm2": 2.63, "r²SCAN": {"site_without_the_guest": {"neighbours": "9 Ru at a mean 2.69 Å and 3 Ta at a mean 2.88 Å", "Voronoi_volume_A3": 14.4}, "guest_to_neighbours_A": {"Ru": [2.7, 2.71, 2.73, 2.74, 2.76, 2.76, 2.78, 2.84, 2.86], "Ta": [2.81, 2.89, 3.08]}, "guest_Voronoi_volume_A3": 15.5, "largest_move_of_the_host_A": 0.14, "guest_Bader_charge_e": 0.28}}, {"form": "in place of Ru, 1.1 Å from the plane", "such_places_per_nm2": 2.63, "r²SCAN": {"site_without_the_guest": {"neighbours": "9 Ru at a mean 2.68 Å and 3 Ta at a mean 2.88 Å", "Voronoi_volume_A3": 14.3}, "guest_to_neighbours_A": {"Ru": [2.7, 2.7, 2.74, 2.75, 2.76, 2.76, 2.77, 2.83, 2.88], "Ta": [2.78, 2.91, 3.13]}, "guest_Voronoi_volume_A3": 15.6, "largest_move_of_the_host_A": 0.14, "guest_Bader_charge_e": 0.28}}, {"form": "in place of Ru, 1.2 Å from the plane", "such_places_per_nm2": 2.63, "r²SCAN": {"site_without_the_guest": {"neighbours": "9 Ru at a mean 2.69 Å and 3 Ta at a mean 2.88 Å", "Voronoi_volume_A3": 14.2}, "guest_to_neighbours_A": {"Ru": [2.64, 2.68, 2.71, 2.73, 2.73, 2.76, 2.85, 2.85, 2.87], "Ta": [2.75, 3.01, 3.05]}, "guest_Voronoi_volume_A3": 15.4, "largest_move_of_the_host_A": 0.19}}, {"form": "in place of Ru, 1.1 Å from the plane (the roomiest site)", "such_places_per_nm2": 2.63, "r²SCAN": {"site_without_the_guest": {"neighbours": "1 Ta at a mean 2.49 Å and 9 Ru at a mean 2.70 Å", "Voronoi_volume_A3": 14.6}, "guest_to_neighbours_A": {"Ru": [2.68, 2.68, 2.7, 2.74, 2.77, 2.8, 2.81, 2.83, 2.86], "Ta": [2.69, 3.28]}, "guest_Voronoi_volume_A3": 15.9, "largest_move_of_the_host_A": 0.15, "guest_Bader_charge_e": 0.32}}, {"form": "in place of Ru, 1.2 Å from the plane", "such_places_per_nm2": 2.63, "r²SCAN": {"site_without_the_guest": {"neighbours": "1 Ta at a mean 2.49 Å and 9 Ru at a mean 2.69 Å", "Voronoi_volume_A3": 14.5}, "guest_to_neighbours_A": {"Ru": [2.64, 2.72, 2.73, 2.74, 2.75, 2.76, 2.76, 2.84, 2.86], "Ta": [2.68, 3.25]}, "guest_Voronoi_volume_A3": 15.8, "largest_move_of_the_host_A": 0.15, "guest_Bader_charge_e": 0.32}}, {"form": "in place of Ru, 1.2 Å from the plane", "such_places_per_nm2": 2.63, "r²SCAN": {"site_without_the_guest": {"neighbours": "3 Ta at a mean 2.90 Å and 9 Ru at a mean 2.69 Å", "Voronoi_volume_A3": 14.2}, "guest_to_neighbours_A": {"Ru": [2.64, 2.67, 2.71, 2.72, 2.73, 2.76, 2.85, 2.85, 2.85], "Ta": [2.74, 3.02, 3.1]}, "guest_Voronoi_volume_A3": 15.4, "largest_move_of_the_host_A": 0.18, "guest_Bader_charge_e": 0.27}}, {"form": "in place of Ru, 3.3 Å from the plane (the tightest site)", "such_places_per_nm2": 2.63, "r²SCAN": {"site_without_the_guest": {"neighbours": "12 Ru at a mean 2.67 Å", "Voronoi_volume_A3": 13.4}, "guest_to_neighbours_A": {"Ru": [2.71, 2.71, 2.71, 2.74, 2.74, 2.74, 2.75, 2.76, 2.77, 2.79, 2.79, 2.83]}, "guest_Voronoi_volume_A3": 14.8, "largest_move_of_the_host_A": 0.28, "guest_Bader_charge_e": 0.57}}], "cohesion": {"method": "The cell is parted between its two materials by 13 Å of vacuum, with a dipole correction, and relaxed. The change in the work of separation is the guest's energy on the faces less that in its lowest form at the interface (Rice and Wang's measure), so a positive one strengthens it and a negative one embrittles it. This is ideal brittle parting, with no plasticity, and it matters only as far as the guest gathers there. r²SCAN relaxed 2 of the potential's forms on the faces. The two materials stay joined at the cell's second interface.", "lab_check": "This sort missed its lab check, of the sign of a guest's effect on adhesion. With the guest in the lowest form that counted on either face, r²SCAN (in some cases r²SCAN+rVV10) had the right sign in 12 of 13 cases where it lowers a measured adhesion, and in 6 of 11 where it raises one (3 of 11 before we found values on oxides' faces unsound, and stopped counting them). With the guest kept on the wire's face those were 9 of 13 and 9 of 11. Most of the measurements are loose, and a bare face can be far more reactive than a real one.", "doubts": ["Some of these results are doubtful; see the notes after them."], "with_the_guest_on_the_face_of_the_wire": {"form": "in place of Ru, 0.6 Å beyond the outermost plane of the face of Ru", "r²SCAN": {"site_without_the_guest": {"neighbours": "9 Ru at a mean 2.66 Å"}, "guest_off_that_site_A": 0.56, "guest_to_neighbours_A": {"Ru": [2.82, 2.82, 2.83, 2.83, 2.84, 2.84, 3.04, 3.05, 3.05]}, "largest_move_of_the_host_A": 0.08, "guest_Bader_charge_e": 0.39, "change_in_work_function_eV": -0.09, "segregation_energy_eV": -2.48}, "change_in_work_of_separation_eV_per_guest": {"r²SCAN": -2.04, "PBEsol": -2.04, "RPBE": -1.96}}, "with_the_guest_on_the_face_of_the_other_material": {"form": "added, 2.3 Å beyond the outermost plane of the face of Ta", "r²SCAN": {"guest_to_neighbours_A": {"Ta": [2.88, 2.88, 3.22, 3.24]}, "largest_move_of_the_host_A": 0.06, "guest_Bader_charge_e": -0.08, "change_in_work_function_eV": -0.37}}, "notes_on_the_results": {"doubts": ["The clean Ru parts more easily within itself, so this isn't where the joint would break, and its own atoms may also gain by staying on the other face."]}}, "structure": {"about": "The lowest form at the interface, relaxed in r²SCAN, in Å, from the guest outwards. The interface is normal to z.", "cell": [[-4.056, 7.026, 0.0], [-6.76, -7.026, 0.0], [-0.544, -0.341, 24.447]], "atoms": "In 0.00 0.00 0.00; Ru -1.33 0.72 -2.24; Ru -2.71 -0.15 0.01; Ru 1.53 2.26 -0.02; Ru 1.44 0.70 -2.22; Ru -1.32 2.42 0.01; Ru 1.32 -2.43 0.00; Ru 0.02 -1.65 -2.23; Ta 1.53 -0.05 2.36; Ru 2.83 -0.13 0.03; Ru -1.38 -2.50 -0.01; Ta -0.93 -1.46 2.32; Ta -1.58 1.31 2.30; Ta 0.84 2.78 2.31; Ru 0.08 3.01 -2.16; Ru -2.65 -1.64 -2.15; Ru 2.73 -1.64 -2.15; Ta 2.09 -2.89 2.34; Ru 0.05 -0.07 -4.28; Ru -0.01 4.55 -0.02; Ta -3.97 -0.04 2.28; Ru -4.00 0.68 -2.17; Ru 2.76 3.05 -2.18; Ru 4.10 0.72 -2.16; Ta 3.89 1.30 2.29; Ta -0.03 0.63 4.66; Ru -1.28 -4.00 -2.20; Ru 1.41 -3.97 -2.19; Ta -0.50 -4.21 2.28; Ru 0.14 -4.84 -0.06; Ta -3.34 -2.92 2.30; Ru -1.29 2.28 -4.29; Ru -2.65 -0.08 -4.29; Ru 1.42 2.27 -4.29; Ru 2.78 -0.08 -4.28; Ru -1.31 -2.43 -4.30; Ru 1.41 -2.41 -4.29; Ta 0.52 -2.18 4.68; Ta -2.47 -0.76 4.65; Ru 2.66 4.65 -0.03; Ru -2.61 -4.68 -0.03; Ta 2.96 -0.77 4.68; Ta 2.39 2.04 4.66; Ta -0.58 3.43 4.66; Ta -3.03 2.05 4.67; Ru 1.38 5.39 -2.17; Ta 0.44 5.57 2.29; Ta -1.94 -3.58 4.65; Ru 0.04 4.60 -4.26; Ru 4.11 2.26 -4.28; Ru 0.06 -4.77 -4.29; Ru -1.30 0.71 -6.43; Ru 1.41 0.70 -6.42; Ru 0.06 -1.64 -6.43; Ru 2.76 4.62 -4.27; Ta 1.88 4.84 4.67; Ru 0.06 3.05 -6.41; Ru 1.37 6.99 -0.02; Ta 1.45 -0.09 6.98; Ru -2.65 -1.64 -6.42; Ru 2.77 -1.63 -6.42; Ta -0.99 -1.48 6.99; Ta -1.55 1.33 6.99; Ta 0.90 2.71 6.99; Ru -4.00 0.70 -6.42; Ru 2.77 3.05 -6.42; Ru 4.12 0.71 -6.42; Ru -1.29 -3.98 -6.43; Ru 1.41 -3.98 -6.43; Ta 1.96 -2.89 6.99; Ta -3.95 -0.09 6.97; Ta -1.37 -6.40 4.65; Ta 3.86 1.34 6.99; Ta -0.45 -4.31 6.99; Ru 1.40 6.95 -4.27; Ta -3.44 -2.89 6.99; Ru 1.41 5.39 -6.42; Ru 0.06 -0.07 -8.55; Ta 0.36 5.54 7.00; Ru -1.28 2.27 -8.57; Ru -2.65 -0.06 -8.56; Ru 1.41 2.27 -8.57; Ru -1.28 -2.41 -8.56; Ru 2.76 -0.06 -8.56; Ru 1.43 -2.42 -8.56; Ta -0.02 0.62 9.36; Ta 0.40 -2.15 9.35; Ta -2.42 -0.84 9.32; Ru 0.07 4.61 -8.56; Ru 4.13 2.26 -8.57; Ru 0.06 -4.75 -8.57; Ta 2.99 -0.84 9.32; Ta 2.35 2.03 9.36; Ta -0.64 3.36 9.34; Ta -3.06 2.03 9.36; Ru 2.78 4.61 -8.56; Ta -2.00 -3.67 9.34; Ta 1.75 4.87 9.35; Ru 0.10 -1.64 -10.65; Ru -1.30 0.70 -10.68; Ru 1.40 0.72 -10.67; Ru -2.63 -1.62 -10.66; Ru 0.06 3.07 -10.67; Ru 1.41 6.95 -8.56; Ru 2.78 -1.62 -10.66; Ru -4.01 0.72 -10.67; Ta -1.37 -6.41 9.36; Ru 2.78 3.03 -10.66; Ru -1.29 -3.96 -10.67; Ru 4.11 0.70 -10.67; Ru 1.43 -3.99 -10.66; Ru -0.52 -0.46 11.65; Ru 2.13 -0.36 11.61; Ru 0.85 1.98 11.64; Ru -1.78 1.88 11.63; Ru 1.45 5.38 -10.65; Ru 0.98 -2.82 11.67; Ru -3.28 -0.36 11.61; Ru -1.78 -2.67 11.65; Ru 3.63 1.88 11.63; Ru -0.43 4.36 11.65; Ru 2.33 4.20 11.67; Ru -0.50 -5.04 11.64; Ru 0.83 6.57 11.65"}, "run_times": ["relaxations with the learned potential PET-MAD, which propose the guest's sites, 3 runs (96 to 124 atoms): 139 to 186 s each on 16 vCPUs (AMD EPYC, Intel Xeon).", "r²SCAN relaxation, 13 runs (96 to 124 atoms): 79 to 1,610 s each on 8 vCPUs (AMD EPYC, Intel Xeon).", "r²SCAN single point, with a search for lower electronic states, in the DFT code, 2 runs (96 atoms): 659 to 3,491 s each on 8 vCPUs (AMD EPYC, Intel Xeon).", "PBEsol stresses of the perfect crystal, for its lattice, in the DFT code (2 atoms): 13 s on 16 vCPUs (AMD EPYC).", "PBEsol single point, with a search for lower electronic states, in the DFT code, 2 runs (96 atoms): 295 to 396 s each on 8 vCPUs (AMD EPYC, Intel Xeon).", "RPBE stresses of the perfect crystal, for its lattice, in the DFT code (2 atoms): 13 s on 16 vCPUs (AMD EPYC).", "RPBE single point, with a search for lower electronic states, in the DFT code, 2 runs (96 atoms): 255 to 1,150 s each on 8 vCPUs (AMD EPYC, Intel Xeon).", "r²SCAN single point, with a search for lower electronic states, in the DFT code, 10 runs (124 to 125 atoms): 906 to 2,692 s each on 16 vCPUs (AMD EPYC, AMD EPYC 9755, Intel Xeon).", "PBEsol single point, with a search for lower electronic states, in the DFT code, 3 runs (124 atoms): 380 to 1,475 s each on 16 vCPUs (AMD EPYC, Intel Xeon).", "RPBE single point, with a search for lower electronic states, in the DFT code, 3 runs (124 atoms): 409 to 787 s each on 16 vCPUs (AMD EPYC, Intel Xeon).", "r²SCAN relaxation, in which at least one calculation stopped for want of memory, 4 runs: 521 to 1,416 s each on 8 vCPUs (AMD EPYC, AMD EPYC 9755, Intel Xeon).", "r²SCAN relaxation (124 atoms): 16 s on one H200.", "r²SCAN relaxation, 3 runs (124 to 125 atoms): 379 to 752 s each on 16 vCPUs (AMD EPYC 9755, Intel Xeon).", "r²SCAN single point, with a search for lower electronic states, in the DFT code (124 atoms): 65 s on one H200.", "PBEsol single point, with a search for lower electronic states, in the DFT code, 2 runs (124 to 125 atoms): 37 to 40 s each on one H100.", "RPBE single point, with a search for lower electronic states, in the DFT code, 2 runs (124 to 125 atoms): 33 to 44 s each on one H100."]}